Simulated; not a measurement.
{"formula": "Cu2GeS3", "space_group": "Cc", "property": "Seebeck coefficient against doping and temperature", "of": {"carriers": "electrons"}, "method": {"name": "Boltzmann equation at a constant relaxation time, on HSE06's bands with spin–orbit coupling, as our own script fitted them to its levels and r²SCAN's", "program": "The DFT code and BoltzTraP2 26.3.1", "known_error": "In our tests on 16 doped crystals with gaps under 1 eV in r²SCAN, it missed 66 measured coefficients by 20 μV/K in the median, and nine in ten by under 70."}, "notes": ["BoltzTraP2 interpolated the bands from 493 k-points that symmetry leaves distinct, and misses further points near the edges by about 2 meV.", "Each mass is that of one parabolic band with as many electrons and the same conductivity or Seebeck coefficient.", "The values without an axis are for grains of all orientations side by side. In so low a symmetry the axes are the conductivity's principal ones, which are found anew at each doping and temperature.", "While one sign of carrier conducts, the coefficient depends on how the relaxation time changes with energy, and not on its length. The second set of values has scattering in proportion to the density of states, which in doped crystals missed measurements by more, nearly always falling short, and sometimes had the wrong sign.", "Doping only moves the Fermi level in the static crystal's bands, which is crude at 10²¹ per cm³. Phonon drag and polarons are left out, and whether the crystal can be so doped or so heated isn't calculated.", "The remaining notes are on the crystal's structure and ground state.", "r²SCAN puts Cu's and Ag's filled d levels too high, so such a compound's gap is typically 0.6 to 1.1 eV too narrow, and can close."], "caution": "Some of these results are doubtful; see the notes after them.", "values": {"net_doping_per_cm3": [1e+18, 1e+19, 1e+20, 1e+21], "seebeck_coefficient_microvolt_per_K": {"300 K": [-291, -122, -65, -40], "600 K": [-410, -228, -134, -71], "900 K": [-525, -337, -197, -95]}, "seebeck_coefficient_with_scattering_by_density_of_states_microvolt_per_K": {"300 K": [-233, -73, 35, -13], "600 K": [-326, -141, 1, 11], "900 K": [-403, -211, -46, 28]}, "seebeck_coefficient_by_axis_microvolt_per_K": {"best conducting": {"300 K": [-293, -125, -74, -47], "600 K": [-418, -239, -154, -81], "900 K": [-546, -360, -221, -104]}, "second": {"300 K": [-290, -121, -58, -36], "600 K": [-407, -225, -117, -65], "900 K": [-511, -322, -175, -86]}, "third": {"300 K": [-288, -119, -58, -21], "600 K": [-400, -217, -116, -50], "900 K": [-504, -315, -172, -75]}}, "conductivity_over_relaxation_time_1e18_per_ohm_m_s": {"300 K": [0.13, 1.1, 7.2, 33], "600 K": [0.1, 0.93, 6.2, 31], "900 K": [0.068, 0.65, 5.0, 28]}, "conductivity_over_relaxation_time_by_axis_1e18_per_ohm_m_s": {"best conducting": {"300 K": [0.15, 1.4, 9.7, 59], "600 K": [0.12, 1.2, 8.5, 55], "900 K": [0.091, 0.88, 7.3, 50]}, "second": {"300 K": [0.12, 1.1, 6.5, 21], "600 K": [0.092, 0.86, 5.3, 21], "900 K": [0.061, 0.58, 4.2, 19]}, "third": {"300 K": [0.11, 0.99, 5.5, 19], "600 K": [0.084, 0.77, 4.6, 18], "900 K": [0.053, 0.5, 3.6, 16]}}, "undoped_seebeck_coefficient_microvolt_per_K": {"600 K": -443, "900 K": -220}, "undoped_seebeck_coefficient_with_scattering_by_density_of_states_microvolt_per_K": {"600 K": -972, "900 K": -639}, "undoped_seebeck_coefficient_by_axis_microvolt_per_K": {"best conducting": {"600 K": -149, "900 K": -83}, "second": {"600 K": -772, "900 K": -381}, "third": {"600 K": -692, "900 K": -331}}, "undoped_conductivity_over_relaxation_time_1e18_per_ohm_m_s": {"600 K": 4.1e-05, "900 K": 0.0038}, "undoped_conductivity_over_relaxation_time_by_axis_1e18_per_ohm_m_s": {"best conducting": {"600 K": 6.1e-05, "900 K": 0.0058}, "second": {"600 K": 3.2e-05, "900 K": 0.003}, "third": {"600 K": 3e-05, "900 K": 0.0027}}, "undoped_carriers_of_each_sign_per_cm3": {"600 K": 290000000000000.0, "900 K": 3.8e+16}, "fermi_level_above_the_conduction_band_bottom_eV": {"300 K": [-0.02, 0.07, 0.25, 0.44], "600 K": [-0.11, 0.03, 0.2, 0.42], "900 K": [-0.25, -0.07, 0.14, 0.4]}, "conductivity_mass_in_electron_masses": {"300 K": [0.22, 0.25, 0.39, 0.85], "600 K": [0.28, 0.3, 0.46, 0.91], "900 K": [0.41, 0.43, 0.56, 1.0]}, "seebeck_mass_in_electron_masses": {"300 K": [0.2, 0.21, 0.48, 1.3], "600 K": [0.26, 0.28, 0.56, 1.2], "900 K": [0.43, 0.46, 0.67, 1.1]}, "highest_power_factor_over_relaxation_time_1e10_W_per_m_K2_s": {"300 K": 7.2, "600 K": 19, "900 K": 29}, "doping_at_that_power_factor_per_cm3": {"300 K": 4e+20, "600 K": 5e+20, "900 K": 5e+20}, "seebeck_coefficient_at_that_power_factor_microvolt_per_K": {"300 K": -62, "600 K": -99, "900 K": -128}, "with_a_coefficient_of_at_least_100_microvolt_per_K": {"highest_power_factor_over_relaxation_time_1e10_W_per_m_K2_s": {"300 K": 1.7, "600 K": 19}, "doping_at_that_power_factor_per_cm3": {"300 K": 8e+18, "600 K": 5e+20}, "seebeck_coefficient_at_that_power_factor_microvolt_per_K": {"300 K": -136, "600 K": -101}}, "gap_of_these_bands_eV": 1.2}, "structure": {"cell": {"a": 6.423, "b": 11.211, "c": 6.443, "beta": 109.05}, "sites": [["Cu", "4a", 0, 0.0848, 0], ["Cu", "4a", 0.0043, 0.2521, 0.4993], ["Ge", "4a", 0.02, 0.4126, 0.0186], ["S", "4a", 0.3796, 0.0824, 0.1328], ["S", "4a", 0.3807, 0.2471, 0.6259], ["S", "4a", 0.384, 0.4155, 0.1243]], "relaxed_in": "r²SCAN", "starting_structure": "a calculated one from the Materials Project"}, "ground_state": {"method": "r²SCAN", "program": "dft", "energy_above_hull_meV_per_atom": 9, "magnetic_order": "none"}, "notes_on_the_results": {"notes": ["The bands are r²SCAN's, corrected by a fit to HSE06's own levels at 40 k-points. Near the edges the fit misses a point that is left out of it by about 6 meV, on average.", "The bands have a gap of 1.20 eV, against a gap of 0.43 eV in r²SCAN with spin–orbit coupling.", "Within 0.3 eV of their bottom, the conduction bands have minima at Γ (one valley), at a point near k = (0.31, 1, −0.3) (2 valleys, 0.27 eV higher) and at the zone-boundary point k = (0, 1, 0) (one valley, 0.29 eV higher). Here k is in the reciprocal axes of the conventional cell. Valleys with a barrier of under 15 meV between them count as one.", "The undoped values hang on the gap, and the coefficient above all on the assumption that electrons and holes have the same relaxation time. At 600 and 900 K they hold only for a perfect crystal, since a real one's defects can outnumber so few carriers. At 600 K the coefficient can be tens of μV/K off, since the sums count no state over 18 kT from the Fermi level. At 300 K the gap is too wide for the sums to give them.", "The highest power factor is sought among the dopings of 10¹⁷ to 10²¹ per cm³ that give the coefficient the carriers' own sign, and leave the Fermi level within 0.5 eV of the gap. At 300 and 600 K its coefficient is under 100 μV/K in size, so the carriers' own conduction of heat would leave a poor thermoelectric."]}, "run_times": {"this_property": ["r²SCAN+SOC single point with band energies, 9 runs (12 atoms, 100 k-points): from 20 s (bands at 10 k-points) to 65 s (bands at 111 k-points) on 16 vCPUs (AMD EPYC), summing to 6.1 min.", "Gaussian-process model of a hybrid's correction to the bands, 3 runs: 3 to 4 s each on 4 vCPUs (AMD EPYC), summing to 10 s.", "HSE06+SOC single point with band energies, 3 runs (12 atoms, 3×3×3 k-mesh, light settings): from 2.0 min (bands at 9 k-points) to 3.9 min (bands at 12 k-points) on 16 vCPUs (AMD EPYC), summing to 8.8 min.", "BoltzTraP2, band interpolation and Boltzmann transport (12 atoms, 14 bands, 493 irreducible k-points): 8 s on 4 vCPUs (AMD EPYC).", "BoltzTraP2, band interpolation and search for valleys (12 atoms, 14 bands, 493 irreducible k-points): 4 s on 4 vCPUs (AMD EPYC).", "Together these used 4.0 vCPU-hours."]}}